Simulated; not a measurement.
{"formula": "Rb2ZnNp3O12", "space_group": "C2/m", "property": "magnetic ground state among collinear orders", "method": {"name": "r²SCAN+U (U = 1 eV on Np)", "program": "dft", "known_error": "Our tests don't give its error for the magnetic order of a compound of Np or Pu, and it can choose the wrong order, or give one to a crystal that really has none."}, "notes": ["The moments are spins alone, and a site's is that within a sphere whose radius is about 0.4 of its atom's shortest bond.", "A label such as Np1 counts that element's sites, in the structure's order.", "The values with spin–orbit coupling rest on a further run, with no atom moved and the spins started along c. All the others leave it out. A small change in an actinide's spin doesn't show that the coupling matters little.", "The moments on neptunium are the spins alone, without the orbital moment, which opposes the spin and is usually as large or larger. The real moments on neptunium, and their order, may be quite different, or they may vanish.", "With spin–orbit coupling a gap in r²SCAN+U is usually too narrow, so it needn't be nearer the real one than the gap without.", "With a U, an order of the f orbitals can distort a crystal far more than it really does."], "caution": "Some of these results are doubtful; see the notes after them.", "structure": {"cell": {"a": 12.498, "b": 7.925, "c": 7.311, "beta": 120.55}, "sites": [["Rb", "4i", 0.3637, 0, 0.6055], ["Zn", "2a", 0, 0, 0], ["Np", "2c", 0, 0, 0.5], ["Np", "4e", 0.25, 0.25, 0], ["O", "4i", 0.0631, 0, 0.3174], ["O", "4i", 0.3188, 0, 0.0628], ["O", "8j", 0.1279, 0.19, 0.0617], ["O", "8j", 0.1316, 0.198, 0.6831]], "relaxed_in": "r²SCAN+U (U = 1 eV on Np)", "starting_structure": "a calculated one from the Alexandria database"}, "values": {"magnetic_order": "ferromagnetic", "kind_of_order_is_decided_in_this_method": false, "net_moment_μB_per_formula_unit": 1.0, "magnetisation_T": 0.037, "site_moments_μB": {"Np1": 0.9, "O1": -0.04}, "with_spin_orbit": {"sizes_of_spin_moments_μB": {"Np": {"from": 0.01, "to": 0.85}}, "net_spin_moment_μB_per_formula_unit": 0.95}, "without_it_on_the_same_k_points": {"sizes_of_spin_moments_μB": {"Np": {"from": 0.01, "to": 0.9}}, "net_spin_moment_μB_per_formula_unit": 1.0}, "list_of_orders": [{"order": "parallel spins", "energy_meV_per_magnetic_atom": 0}, {"order": "spins opposed in all of the Np1–Np1 pairs at 7.31 Å and all at 7.40 Å", "energy_meV_per_magnetic_atom": 0.0}, {"order": "spins opposed in none of the Np1–Np1 pairs at 7.31 Å and half at 7.40 Å", "energy_meV_per_magnetic_atom": 0.2}, {"order": "spins opposed in all of the Np1–Np1 pairs at 7.31 Å and half at 7.40 Å", "energy_meV_per_magnetic_atom": 0.2}]}, "ground_state": {"method": "r²SCAN+U", "program": "dft", "energy_above_hull_meV_per_atom": 62}, "notes_on_the_results": {"notes": ["By their coarse meshes of k-points, the list's energies can be several meV off.", "The crystal's relaxation began in space group R-3m with 18 atoms in the primitive cell, and didn't keep that symmetry.", "The magnetic order is undecided, since the lowest states are too close to rank with confidence. One of them has opposed spins and no net moment, and the values are for another. The spins lie 7.3 Å or more apart and hardly couple, so they would be paramagnetic at all but the lowest temperatures.", "This is the lowest state found from seven collinear starts. The list's distances and energies, per magnetic atom, are from rougher runs with fewer k-points, on the structure relaxed from parallel spins. With the full k-points, and relaxed only where that promised a gain, the best other state lies within 0.1 meV per magnetic atom of it. The list leaves out further states, from +0.3 up. The atoms that count as magnetic here are 1/3 of the Np.", "The electrons with a U may settle in several states, and this is the lowest that a search found in this cell. The orbitals with a U have less symmetry than the starting structure, and the atoms were free to follow. A run that starts from free atoms' orbitals, with high parallel spins, ends instead in a metal with moments of 0.3 μB. That lies 18 meV per atom above the lowest state that a search of the orbitals finds, with both on a starting guess that a learned potential had relaxed and DFT hadn't."]}}